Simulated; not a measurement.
{"formula": "HgCd3Se4", "space_group": "P-43m", "property": "band gap under pressure", "method": {"name": "r²SCAN+rVV10, from cells of slightly less and more volume with the shape and atoms relaxed, at 0 K", "program": "dft", "known_error": "In our tests of r²SCAN on nine mostly stiff crystals without moments, the gap's dE/d ln V was on average 1.0 eV from the measured one and its dE/dP 7 meV per GPa, though a soft crystal's error per GPa can be many times that."}, "notes": ["The slopes leave out spin–orbit coupling, which can change them.", "The remaining notes are on the crystal's structure and ground state.", "Without spin–orbit coupling, a narrow gap in r²SCAN+rVV10 of a compound of Sb, Te, Hg or Tl can be too wide as well as too narrow.", "With spin–orbit coupling a gap in r²SCAN+rVV10 is usually too narrow, so it needn't be nearer the real one than the gap without."], "values": {"gap_slope_with_pressure_meV_per_GPa": 36.0, "gap_slope_with_log_volume_eV": -1.94, "least_direct_gap_slope_with_log_volume_eV": -1.94, "hydrostatic_bulk_modulus_GPa": 53.8}, "structure": {"cell": {"a": 6.113}, "sites": [["Hg", "1a", 0, 0, 0], ["Cd", "3c", 0, 0.5, 0.5], ["Se", "4e", 0.2516, 0.2516, 0.2516]], "relaxed_in": "r²SCAN+rVV10", "starting_structure": "a calculated one from the Alexandria database"}, "ground_state": {"method": "r²SCAN+rVV10", "program": "dft", "energy_above_hull_meV_per_atom": 9, "band_gap_eV": 0.56, "band_gap_with_spin_orbit_eV": 0.45, "magnetic_order": "none"}, "notes_on_the_results": {"notes": ["With 2% less and more volume (steps of 0.02 in ln V), and the shape and atoms relaxed, the pressure changes by +1.13 and −1.03 GPa, which is a bulk modulus of 53.8 GPa.", "The r²SCAN+rVV10 gap changes by +39 meV when squeezed and by −39 meV when stretched, so dE/d ln V is −1.94 eV and dE/dP is 36.0 meV per GPa.", "The gap stays direct, so the least direct gap has nearly the same slope."]}, "run_times": {"this_property": ["r²SCAN+rVV10 relaxation in a fixed cell, 3 runs (8 atoms, 256 k-points): from 6 s (1 step) to 26 s (3 steps) on 16 vCPUs (AMD EPYC), summing to 38 s.", "r²SCAN+rVV10 single point with band energies, 3 runs (8 atoms, 5×5×5 k-mesh, bands at 26 k-points): 14 to 32 s each on 4 vCPUs, summing to 60 s.", "Together these used 14 vCPU-minutes."]}}